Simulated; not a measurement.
{"formula": "Mn5O8", "space_group": "R-3m", "property": "relaxed structure and formation energy", "method": {"name": "r²SCAN+U (U = 1.7 eV on Mn)", "program": "dft", "known_error": "On oxides and halides with a U in our tests, it missed measured formation enthalpies by 0.03 eV per atom and volumes by 1% on average. Its competing phases and elements may have used any of our builds. Put on one zero, their energies agreed within 0.13 meV per atom in nine of ten, but about one magnetic run in fifty ended in another state."}, "notes": ["A learned potential took the relaxation's first steps, and DFT finished it. No distortion of lower symmetry was looked for, except any that an order of spins or orbitals brings, so the crystal may be unstable against one.", "The hull is built from a list of measured and predicted phases of these elements, in the same method. Most of those were relaxed by a learned potential and then loosely by DFT, which in a few left the potential's cell as it was.", "The energies of the metals with a U, and of O₂, F₂ and Cl₂, each have a shift that is fitted to measured formation enthalpies.", "A label such as Mn1 counts that element's sites, in the structure's order.", "The formation energy is relative to Mn's fitted energy and O₂'s fitted energy.", "The relaxed crystal is itself among the listed phases, one from the Materials Project.", "In our tests on oxides of divalent Mn or Ni, the gap in r²SCAN with a U was mostly too narrow, by up to 1.8 eV.", "r²SCAN+U can choose the wrong magnetic order, or give one to a crystal that really has none."], "caution": "Some of these results are doubtful; see the notes after them.", "structure": {"cell": {"a": 5.861, "c": 15.595}, "sites": [["Mn", "3a", 0, 0, 0], ["Mn", "3b", 0, 0, 0.5], ["Mn", "9d", 0.5, 0, 0.5], ["O", "6c", 0, 0, 0.2287], ["O", "18h", 0.1506, 0.8494, 0.1011]], "relaxed_in": "r²SCAN+U (U = 1.7 eV on Mn)", "before_relaxation": {"source": "a calculated one from the Alexandria database", "space_group": "R-3m", "cell": {"a": 6.002, "c": 15.545}, "sites": [["Mn", "3a", 0, 0, 0], ["Mn", "3b", 0, 0, 0.5], ["Mn", "9d", 0.5, 0, 0.5], ["O", "6c", 0, 0, 0.23], ["O", "18h", 0.152, 0.848, 0.1001]]}}, "values": {"formation_energy_eV_per_atom": -1.876, "energy_above_hull_meV_per_atom": 100, "band_gap_eV": 0.14, "gap_is_direct": false, "least_direct_gap_eV": 1.03, "density_g_per_cm3": 4.32, "volume_Å3_per_atom": 11.89, "magnetic_order": "ferrimagnetic", "kind_of_order_is_decided_in_this_method": false, "net_moment_μB_per_formula_unit": 9.0, "dimensions_of_bonding": 3, "is_polar": false, "nearest_neighbours_Å": {"Mn–O": 1.91}, "neighbours": {"Mn1": "6 O at 2.20 Å", "Mn2": "6 O at 2.12 Å [MnO₆ octahedron, angles 81 to 99°]", "Mn3": "6 O (4 at 1.91 and 2 at 1.95 Å) [MnO₆ octahedron, angles 81 to 99°]", "O1": "3 Mn at 1.95 Å", "O2": "4 Mn (2 at 1.91, 1 at 2.12 and 1 at 2.20 Å)"}, "shortest_distances_of_other_pairs_Å": {"Mn–Mn": 2.93}, "lowest_mixture_of_other_formulas": [{"formula": "Mn2O3", "space_group": "Pbca", "share_of_atoms": 0.769, "formation_energy_eV_per_atom": -2.018, "structure_is_from": "the Materials Project"}, {"formula": "MnO2", "space_group": "P4_2/mnm", "share_of_atoms": 0.231, "formation_energy_eV_per_atom": -1.836, "structure_is_from": "the Materials Project"}], "energy_above_that_mixture_meV_per_atom": 99}, "measured": ["Measured on Mn5O8 (phase not stated): density 4.85 g/cm³ (293 K).", "Measured on Mn5O8 (monoclinic, C2/m): density 4.85 g/cm³ (293 K).", "Measured on Mn5O8 (C2/m): volume 10.42 Å³/atom (diffraction)."], "notes_on_the_results": {"notes": ["Through their 6 O, Mn1 and Mn2 each share edges with 6 Mn, and corners with 6 Mn (Mn–O–Mn 163°). Through its 6 O, Mn3 shares edges with 8 Mn.", "The crystal lies 100 meV per atom above another structure of this formula, a measured one (COD 1514100) in space group C2/m. That structure has a formation energy of −1.976 eV per atom and 10.5 Å³ per atom, and is listed with 13 atoms in its primitive cell. On its own mesh of k-points, that structure's gap is 1.6 eV in r²SCAN+U (a full calculation may find another magnetic order, and a gap that differs by about 1 eV).", "The magnetic order is undecided, since the runs disagree on how the lowest states rank.", "Occupations of the d shells' natural orbitals, out of 1 for each spin, with U = 1.7 eV on Mn: Mn1, majority 1.00 × 2, 0.99 × 3 and minority 0.09 × 2, 0.03, 0.02 × 2; Mn2, majority 0.99 × 3, 0.97 × 2 and minority 0.11 × 2, 0.03 × 3; Mn3, majority 1.00, 0.99 × 2, 0.52, 0.51 and minority 0.32, 0.31, 0.14, 0.10 × 2.", "The electrons with a U may settle in several states, and this is the lowest that a search found in this cell.", "The band gap runs from the top of the valence bands at the zone-boundary point k = (0.5, 0, 0.5) in the minority spin to the bottom of the conduction bands at a point near k = (0, 0.45, 1.02) in the other. The least direct gap within one spin lies at the zone-boundary point k = (0.5, 0, 0.5). Here k is in the reciprocal axes of the conventional cell."]}, "run_times": {"relaxation_and_ground_state": ["The learned potential PET-OMat, first guess at the structure, which DFT may not use (13 atoms): 8 s on 4 vCPUs (AMD EPYC).", "r²SCAN+U single point, 16 runs (13 atoms, spin-polarised): from 8 s (50 k-points, light settings) to 35 s (4×4×4 k-mesh) on 4 vCPUs (Intel Xeon), summing to 5.0 min.", "r²SCAN+U single point, 10 runs (spin-polarised): from 8 s (13 atoms, 6×6×6 k-mesh, light settings) to 22 s (26 atoms, 200 k-points) on 16 vCPUs (Intel Xeon), summing to 2.3 min.", "r²SCAN+U search for the lowest filling of the orbitals, 2 runs (13 atoms, 16 k-points, spin-polarised, light settings): 11 to 32 s each on 4 vCPUs (Intel Xeon).", "r²SCAN+U relaxation, 3 runs (spin-polarised): from 14 s (13 atoms, 320 k-points, 5 steps) to 32 s (26 atoms, 196 k-points, 6 steps) on 16 vCPUs, summing to 61 s.", "r²SCAN+U single point with band energies, 3 runs (13 atoms, 400 k-points, spin-polarised): from 10 s (bands at 101 k-points) to 13 s (bands at 22 k-points) on 16 vCPUs, summing to 36 s.", "Together these used 86 vCPU-minutes."]}}